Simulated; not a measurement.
{"film": "Mo", "face": "Mo(110)", "precursor": "Mo(CO)6", "co_reactants": ["CH3OH"], "about": "A calculated cycle of thermal atomic layer deposition (ALD), in growth on one face of the film itself, so it says nothing of nucleation on another material. Its values are calculated, and use a measurement only where they say so. The precursor and the process may never have been tried, and volatility wasn't calculated. * marks an adsorbed species, (g) a gas and (s) a solid. Formulas show which atoms are joined, and no multiple bonds.", "caveat": "In rev-vdW-DF2's tests of this slab with Cl, CO and an adatom, a finer k-mesh than the energies' moved an energy of adsorption by up to 0.03 eV (1.5%), a wider cell (where the site was the same) by 0.02 eV (0.8%), and more held layers by 0.02 eV (0.9%), where the percentages are of those energies' mean size.", "series": ["Thermal ALD on Mo(110) with CH3OH, in which the metal's precursor changes", "Thermal ALD on Mo(110) from Mo(CO)6, in which the co-reactant changes", "Thermal ALD from Mo(CO)6 and CH3OH, in which the film or its face changes"], "conditions": "Mo(CO)6 at 10 Pa for 2 s, then CH3OH at 100 Pa for 10 s, each followed by 5 s in vacuum.", "method": {"slab": "The slab was cut from the crystal at rev-vdW-DF2's lattice (a = 3.149 Å), and is 6.7 Å thick, with its lowest 50% of atoms held.", "dft": "Plane-wave PAW DFT in our DFT code. Each adsorbed fragment and each step was calculated alone on a slab about 11 to 14 Å wide. Learned potentials proposed poses and paths, and rev-vdW-DF2 gave the structures and the adsorbates' harmonic vibrations. r²SCAN+rVV10, optB88-vdW and RPBE are single points on those. optB88-vdW is close kin to rev-vdW-DF2, so their agreement shows little. RPBE has no dispersion, and can leave a molecule unbound on those structures, which acts as a false barrier to its landing, so its kinetics means little for bulky precursors.", "network": "The steps were listed by rule: the loss of each ligand, the scissions of small fragments, chosen transfers of H and of ligands, and the ways to volatile products. A step outside that list may be faster. A metal complex or silane that any of our cycles doses is taken only in the pose in which it lands, even where a step makes it on the face. Some have a form that is lower by 0.2 to about 2 eV, so such a step can be far too slow. No step here joins C* to C2*, which can matter. ", "rates": "Harmonic transition-state theory, on the adsorbates' own modes less a saddle's lowest, with those under 50 cm⁻¹ raised to that, and ideal gases with their full entropy. There's no tunnelling, and equivalent paths count once. Diffusion and a molecule's landing in its adsorbed state are assumed to have no barrier. An atom joins or leaves a solid, with no barrier, as a bare adatom. On a flat face a lone one usually lies well above the solid, so the last ligand may leave more easily at a real step or island. A metal atom can also do so with one of the face's O, as at a kink, and in a further run with one halogen. Either can give etching, which may or may not be real. Where DFT's layers of a compound film's own elements, or of Al or Zn, gather into islands, atoms also pass straight between those and the solids, which can speed etching as well as growth, though a step's values are a lone adatom's. Other atoms first have to leave theirs.", "simulation": "Our own mean-field rate equations, with 15 sites a nm² and nothing fitted to measurements, ran from the clean face for up to 100 cycles. Residues can go on building up for thousands, so even a growth that isn't marked as still changing may later fall, or stop. By-products never return, one with a metal, Si or B but no C or H leaves no faster than its vapour pressure in that functional allows (where it isn't also a reactant, and the calculated solids and 100 Pa of O2 can make it up; RPBE's is often many powers of ten above the others', and can give false etching), and the face keeps its structure. In a cycle, residues stay on top and block the face, and a solid that their chemical potentials favour is only noted. The precursor was also run by itself, on the steps that all its cycles on this face share, and once more with its metal's carbides, nitrides, oxides and phosphides free to grow and one atomic layer of the film within reach. Any carbon of its own can also become graphite, with no barrier, in a third such run, and in no other. In those three its own O, and its N except on a nitride, are crowded as its other fragments are. No other solid has a surface of its own, so the model can miss the growth of an oxide that ends a real window. The cycles ended sooner only where they repeated exactly, or were very slow to integrate. Any others are marked as still changing if their deposit varied by over 5% plus 0.005 atoms a nm² in the last 30, unless they swing. A swing's mean can depend on the time steps. Bare foreign adatoms that are under 1e-20 a site name no solid, unless the face also holds islands of them, or bare carbon chains.", "crowding": "A fragment's binding weakens as in DFT's layers of it, or of one with the same two or more atoms other than H, and steeply beyond the densest, which a small cell can make too sharp for a large ligand. Any other, and NH3, is raised by the layer's spreading pressure times its van der Waals footprint, and if it's volatile by at most its binding. Any attraction in DFT's layers is left out, unless single atoms gather into islands. A gas with a calculated vapour pressure counts as volatile above 1e-4 Pa, a sharp switch that can itself start or stop the growth. Only this cycle's own layers lend their curves, so another cycle on this face may crowd the same fragment differently. A molecule that may lie on top of the layer takes almost no room, so one that evaporates slowly can pile up past a layer. A metal complex's saddle is raised as its reactants are, and any other by the mean of its two sides. There are no hydrogen bonds between unlike species, so NH3 and H2O are hindered too much. In 5678 of our rev-vdW-DF2 calculations of a fragment or a saddle in a layer of another, made after this rule was chosen, the mean rise was 0.52 eV, and 0.80 eV by this rule, whose mean error was 0.50 eV (77% of the rises' mean size). 40% of those layers were of O, CO, Cl or F, and 75% on pure metals. A full layer can jam, since a step's products need their whole size in it, which can give a false lack of growth. Growth can be very sensitive to those sizes: making one residue 7% smaller cut one cycle's a hundredfold, and giving fragments that differ only in H their own sizes, in place of one, moved some onsets by over 200 K, in several functionals alike. The model also assumes that H crowds only H, that bare metal atoms crowd only each other, that a co-reactant's own O, N, halogen, Si, B, Al or Zn species crowd only each other (but for O beside a halide or oxide precursor), and that all the rest crowd each other. In DFT's layers those groups do crowd each other. The assumption stands in for a real layer's defects and for reactions on top of it, so the groups' amounts can add up to more than a real face holds. One further run has a single group."}, "checks_against_measurements": ["This model missed our pass mark against published processes (70% of each outcome right, and temperatures within 50 K, better than guessing their median and 75% in order). So did an earlier version, whose cases guided its changes. It ran at its own doses, on flat faces, and is fitted to no case, but wasn't built blind to any. Growth counted, self-limited or not, at any temperature that the paper tried, unless one foreign solid stayed favoured. The figures are rev-vdW-DF2's. Its new cases are too few for a pass. Of 6 processes that grew the metal, it grew it in 3, but all of those are just old cases with one more dose. In 6 that grew an oxide or a nitride, it grew no metal, but nothing else either. For 7 precursors, its temperatures of decomposition were a mean 219 K from the published ones (42% of the absolute temperature; +162 K with its sign), or 120 K (23%; +40 K) if their carbon can become graphite, against 85 K for guessing their median. Many of the published ones are only upper bounds, and one is disputed. On the old cases, which are no test of the changes, it grew the metal in 19 of the 24 that did (RPBE in 4, and rev-vdW-DF2 in 2 if every adsorbate crowds every other), and wrongly in 3 of the 11 that didn't. It was off by 78 K (16%; +58 K) in 18 lowest reported temperatures of growth, against 47 K for guessing, and by 267 K (50%; +255 K) in 8 of decomposition, or 126 K (24%; +37 K) with graphite, against 86 K. Temperatures outside 50 to 650 °C count as those ends, and without graphite 9 of the 15 precursors didn't decompose below 650 °C. Most of the processes that grew the metal burn the ligands of Ru, Rh or Ir, and none confirms the model's growth from a chloride, or of a silicide or an aluminide.", "Against the tabulated enthalpies of 26 whole reactions of 12 precursors (halides, carbonyls and RuO₄), for each molecule of precursor, the mean absolute error was 1.57 eV (47% of the mean size) in rev-vdW-DF2, 1.59 (47%) in r²SCAN+rVV10, 1.94 (57%) in optB88-vdW and 1.76 (52%) in RPBE. Every one was too far uphill in every method, so the methods' spread doesn't show this error. VASP repeated three of them in all but RPBE, and was a further 0.05 to 0.36 eV uphill (2% to 13% of the error). In rev-vdW-DF2, 93 differences between them of over 0.3 eV (5.1 on average) were 15% off, and 95% had the right sign. So rev-vdW-DF2 missed our pass mark (0.5 eV and 15%). For 3 that burn two precursors' ligands, the mean absolute error was 5.53 eV (8.9% of the mean size) in rev-vdW-DF2, 4.46 (7.1%) in r²SCAN+rVV10, 5.67 (9.1%) in optB88-vdW and 4.88 (7.8%) in RPBE. So rev-vdW-DF2 missed our pass mark (the same).", "Against 15 barriers of small molecules on Ru, Rh, Ir and NiAl, derived from measurements (three are those of functionals that match molecular beams, one of them RPBE), the mean absolute error was 0.41 eV (46% of the mean size) in rev-vdW-DF2, 0.50 (55%) in r²SCAN+rVV10, 0.35 (39%) in optB88-vdW and 0.16 (18%) in RPBE. On average rev-vdW-DF2 put the 7 from the gas 0.56 eV (77%) too low, the 5 splittings on the surface 0.29 eV (31%) too low and the 3 recombinations 0.28 eV (22%) too high. In rev-vdW-DF2, 29 differences between them of over 0.2 eV (0.87 on average) were 58% off, and 86% had the right sign. So rev-vdW-DF2 missed our pass mark (0.2 eV and 25%, with differences under 50% off and 85% right in sign). RPBE met it. Trends between faces are barely tested. No measured case had a halogen, a precursor or a large ligand, or was on Mo or a silicide.", "Against 9 binding energies of H, O and small molecules on Ru, Rh and Ir, derived from measurements, the mean absolute error was 0.33 eV (29% of the mean size) in rev-vdW-DF2, 0.49 (43%) in r²SCAN+rVV10, 0.33 (29%) in optB88-vdW and 0.29 (25%) in RPBE. In rev-vdW-DF2, all of them were too strong. RPBE's error is mostly that of NH₃ and two alkanes, which it binds too weakly or not at all. In rev-vdW-DF2, 7 differences between them of over 0.2 eV (0.61 on average) were 25% off, and 100% had the right sign. So rev-vdW-DF2 missed our pass mark (0.2 eV and 25%, with differences under 50% off and 85% right in sign). Trends between faces are barely tested. No measured case had a halogen, a precursor or a large ligand, or was on Mo or a compound."], "this_network": {"fragments": 39, "steps": {"with a saddle": 58, "with an estimated top": 2}, "layers": 10}, "how_steps_are_given": "Each functional's list is the reaction energy and the barrier (electronic, in eV), and log10 of the rate constant per second at 200, 300 and 400 °C. All are for the bare face, and count from reactants that lie apart, so crowding changes them. A rate is the constant times each reactant's coverage, and a landing's is for one site at its dose's pressure. The bonds and the prefactor are rev-vdW-DF2's, and the prefactor goes with the electronic barrier at 300 °C. The lists of fastest steps rank only scissions, chosen transfers and desorption, and not additions or most other reverse steps, which may be faster.", "cycle": {"simulation": "rev-vdW-DF2's at 125 °C", "outcome": "unlimited growth, with solid C favoured", "its last cycle's balance for each Mo atom, to two figures, without traces but with side reactions, which an endless supply of gas can make huge": "Mo(CO)6(g) + 1.2 CH3OH(g) → Mo(s) + 7.2 CO(g) + 2.4 H2(g)", "route": "One closed route along that cycle's net flows, for one unit of Mo. Others run beside it, so its net reaction needn't be the balance. On balance this route takes up no CH3OH.", "net": {"reaction": "Mo(CO)6(g) → Mo(s) + 6 CO(g)", "electronic energy, and free energy at 200, 300 and 400 °C with each gas at 1 bar, in eV": {"rev-vdW-DF2": [5.08, 1.32, 0.61, -0.1], "r²SCAN+rVV10": [5.26, 1.5, 0.79, 0.09], "optB88-vdW": [5.06, 1.31, 0.59, -0.11], "RPBE": [4.55, 0.79, 0.07, -0.63]}, "agreement": "The functionals agree on the sign at 300 °C, where they differ by up to 0.72 eV, or 140% of its mean size.", "by_other_methods": {"about": "Enthalpy at 298 K, partly from measurement. The gases and the solid's free atoms are in each method, in Gaussians, with rev-vdW-DF2's vibrations. The atoms condense by their elements' measured enthalpies of sublimation (CRC Handbook, 2000), and a compound forms from its elements in rev-vdW-DF2. It has no spin–orbit coupling, whose lowering of a heavy atom would put deposition further downhill. No rate or simulation uses it. Against the tabulated enthalpies of 12 reductions of gaseous halides and oxides by H₂, the mean absolute error was 0.46 eV (20% of the mean size) in ωB97M-V, 0.55 (23%) in ωB97M(2) and 0.35 (15%) in CCSD(T). So ωB97M-V missed our pass mark (0.5 eV and 15%). On the 26 reactions by which the slabs' methods were checked, the mean absolute error was 0.72 eV (21% of the mean size) in ωB97M-V, 0.85 (25%) in ωB97M(2) and 0.32 (9.4%) in CCSD(T). On the 3 that burn ligands, the mean absolute error was 1.68 eV (2.7% of the mean size) in ωB97M-V, 1.68 (2.7%) in ωB97M(2) and 0.32 (2.1%) in CCSD(T) (on the 1 that gave a value). No scored case had Rh or Ir.", "enthalpy_at_25_°C_eV": {"CCSD(T)": 2.57, "ωB97M-V": 2.15, "ωB97M(2)": 3.05}}}, "doses": [{"dose": "Mo(CO)6", "sum": "Mo(CO)6(g) → Mo(s) + 6 CO(g)", "steps": [{"step": "Mo(CO)6(g) → Mo(CO)6*", "rev-vdW-DF2": [-4.69, 0.0, 3.7, 3.7, 3.6], "r²SCAN+rVV10": [-5.26, 0.0, 3.7, 3.7, 3.6], "optB88-vdW": [-4.4, 0.0, 3.7, 3.7, 3.6], "RPBE": [-2.05, 0.0, 3.7, 3.7, 3.6]}, {"step": "Mo(CO)6* → Mo(CO)5* + CO*", "rev-vdW-DF2": [-1.43, 0.08, 11.8, 12.0, 12.1], "r²SCAN+rVV10": [-1.57, 0.11, 11.6, 11.8, 11.9], "optB88-vdW": [-1.34, 0.03, 12.4, 12.5, 12.5], "RPBE": [-1.26, 0.0, 13.0, 13.1, 13.1], "bonds_at_the_saddle": "Mo–C 2.73 Å", "log10_prefactor": 12.7}, {"step": "Mo(CO)5* → Mo(CO)4* + CO*", "rev-vdW-DF2": [-0.79, 0.39, 8.1, 8.9, 9.4], "r²SCAN+rVV10": [-1.03, 0.36, 8.5, 9.2, 9.7], "optB88-vdW": [-0.76, 0.36, 8.4, 9.1, 9.6], "RPBE": [-0.68, 0.33, 8.8, 9.5, 9.9], "bonds_at_the_saddle": "Mo–C 3.11 Å", "log10_prefactor": 12.3}, {"step": "Mo(CO)4* → Mo(CO)3* + CO*", "rev-vdW-DF2": [0.22, 0.37, 8.9, 9.6, 10.1], "r²SCAN+rVV10": [0.22, 0.4, 8.6, 9.3, 9.9], "optB88-vdW": [0.22, 0.32, 9.4, 10.0, 10.5], "RPBE": [0.12, 0.19, 10.8, 11.2, 11.4], "bonds_at_the_saddle": "Mo–C 3.47 Å", "log10_prefactor": 12.9}, {"step": "Mo(CO)3* → Mo(CO)2* + CO*", "rev-vdW-DF2": [0.35, 0.42, 8.8, 9.6, 10.2], "r²SCAN+rVV10": [0.37, 0.45, 8.4, 9.3, 9.9], "optB88-vdW": [0.32, 0.38, 9.2, 9.9, 10.4], "RPBE": [0.21, 0.29, 10.2, 10.7, 11.1], "bonds_at_the_saddle": "Mo–C 2.82 Å", "log10_prefactor": 13.3}, {"step": "Mo(CO)2* → Mo(CO)* + CO*", "rev-vdW-DF2": [0.5, 0.5, 8.6, 9.3, 9.9], "r²SCAN+rVV10": [0.55, 0.55, 8.2, 9.3, 9.9], "optB88-vdW": [0.44, 0.44, 9.0, 9.7, 10.2], "RPBE": [0.39, 0.39, 8.8, 9.6, 10.1], "bonds_at_the_saddle": "Mo–C 3.05 Å", "log10_prefactor": 13.7}, {"step": "Mo(CO)* → Mo* + CO*", "rev-vdW-DF2": [0.2, 0.2, 11.1, 11.5, 11.8], "r²SCAN+rVV10": [0.17, 0.2, 10.9, 11.4, 11.7], "optB88-vdW": [0.16, 0.16, 11.9, 12.1, 12.3], "RPBE": [0.12, 0.12, 12.6, 12.9, 13.1], "bonds_at_the_saddle": "Mo–C 2.77 Å", "log10_prefactor": 13.3}, {"step": "CO* → CO(g)", "times": "6", "rev-vdW-DF2": [1.97, 1.97, -4.7, -1.1, 1.4], "r²SCAN+rVV10": [2.17, 2.17, -6.7, -2.8, -0.1], "optB88-vdW": [1.91, 1.91, -4.0, -0.5, 1.8], "RPBE": [1.45, 1.45, 0.9, 3.5, 5.3], "log10_prefactor": 16.2}, {"step": "Mo* → Mo(s)", "reaction_energy_eV": {"rev-vdW-DF2": -1.12, "r²SCAN+rVV10": -1.18, "optB88-vdW": -1.03, "RPBE": -0.99}}]}]}, "competing_reactions": {"fastest_steps_of_each_reactant_and_ligand": {"Mo(CO)6*": [{"step": "Mo(CO)6* → Mo(CO)5* + CO*", "values": "as above"}, {"step": "Mo(CO)6* → Mo(CO)6(g)", "rev-vdW-DF2": [4.69, 4.69, -30.9, -22.1, -16.0], "r²SCAN+rVV10": [5.26, 5.26, -37.0, -27.2, -20.3], "optB88-vdW": [4.4, 4.4, -27.9, -19.6, -13.8], "RPBE": [2.05, 2.05, -2.9, 1.0, 3.8], "log10_prefactor": 19.1}], "CH3OH*": [{"step": "CH3OH* → CH3O* + H*", "rev-vdW-DF2": [-1.57, 0.25, 11.6, 11.7, 11.9], "r²SCAN+rVV10": [-1.69, 0.25, 11.5, 11.7, 11.8], "optB88-vdW": [-1.58, 0.28, 11.2, 11.4, 11.6], "RPBE": [-1.29, 0.41, 9.8, 10.3, 10.6], "bonds_at_the_saddle": "O–H 1.18 Å", "log10_prefactor": 13.9}, {"step": "CH3OH* → CH3OH(g)", "rev-vdW-DF2": [0.84, 0.84, 7.7, 9.1, 10.0], "r²SCAN+rVV10": [0.96, 0.96, 6.4, 8.0, 9.1], "optB88-vdW": [0.87, 0.87, 7.4, 8.8, 9.8], "RPBE": [0.27, 0.27, 13.0, 13.1, 13.1], "log10_prefactor": 16.5}, {"step": "CH3OH* → CH2OH* + H*", "rev-vdW-DF2": [-0.56, 0.69, 6.2, 7.2, 7.9], "r²SCAN+rVV10": [-0.66, 0.72, 6.0, 7.0, 7.7], "optB88-vdW": [-0.47, 0.78, 5.3, 6.4, 7.3], "RPBE": [-0.26, 0.91, 3.9, 5.3, 6.3], "bonds_at_the_saddle": "C–H 1.48 Å", "log10_prefactor": 13.3}], "CO*": [{"step": "CO* → C* + O*", "rev-vdW-DF2": [-1.73, 0.83, 3.9, 5.4, 6.4], "r²SCAN+rVV10": [-1.88, 0.9, 3.1, 4.7, 5.8], "optB88-vdW": [-1.71, 0.82, 4.0, 5.4, 6.4], "RPBE": [-1.4, 1.03, 1.8, 3.6, 4.9], "bonds_at_the_saddle": "C–O 1.88 Å", "log10_prefactor": 12.7}, {"step": "CO* → CO(g)", "values": "as above"}]}, "the_precursor_alone": {"about": "One dose and purge of the precursor on the clean face at 400 °C, in rev-vdW-DF2's simulation.", "gases_given_off_less_taken_up_per_nm2": {"CO(g)": 100000, "Mo(CO)6(g)": -17000, "CO2(g)": 0.017}, "left_on_each_nm2": {"O*": 7.1, "C2*": 3.3, "C*": 0.6}, "one_of_its_routes": "Mo(CO)6(g) → Mo(s) + 6 CO(g)", "steps": [{"step": "Mo(CO)6(g) → Mo(CO)6*", "values": "as above"}, {"step": "Mo(CO)6* → Mo(CO)5* + CO*", "values": "as above"}, {"step": "Mo(CO)5* → Mo(CO)4* + CO*", "values": "as above"}, {"step": "Mo(CO)4* → Mo(CO)3* + CO*", "values": "as above"}, {"step": "Mo(CO)3* → Mo(CO)2* + CO*", "values": "as above"}, {"step": "Mo(CO)2* → Mo(CO)* + CO*", "values": "as above"}, {"step": "Mo(CO)* → Mo* + CO*", "values": "as above"}, {"step": "CO* → CO(g)", "times": "6", "values": "as above"}, {"step": "Mo* → Mo(s)", "values": "as above"}]}, "by_thermodynamics": {"about": "Each reactant's most favourable overall reaction by itself or with the film, whatever its rate, among the calculated solids and this network's gases, by rev-vdW-DF2's free energy at 300 °C.", "Mo(CO)6": {"reaction": "14 Mo(s) + Mo(CO)6(g) → 6 Mo2C(s) + 3 MoO2(s)", "electronic energy, and free energy at 200, 300 and 400 °C with each gas at 1 bar, in eV": {"rev-vdW-DF2": [-12.88, -11.18, -10.78, -10.4], "r²SCAN+rVV10": [-13.41, -11.72, -11.31, -10.93], "optB88-vdW": [-13.02, -11.33, -10.93, -10.54], "RPBE": [-7.84, -6.15, -5.75, -5.36]}, "agreement": "The functionals agree on the sign at 300 °C, where they differ by up to 5.56 eV, or 57% of its mean size."}, "CH3OH": {"reaction": "5/2 Mo(s) + CH3OH(g) → Mo2C(s) + 1/2 MoO2(s) + 2 H2(g)", "electronic energy, and free energy at 200, 300 and 400 °C with each gas at 1 bar, in eV": {"rev-vdW-DF2": [-1.41, -2.13, -2.19, -2.26], "r²SCAN+rVV10": [-1.32, -2.03, -2.09, -2.16], "optB88-vdW": [-1.53, -2.25, -2.31, -2.38], "RPBE": [-0.63, -1.35, -1.41, -1.48]}, "agreement": "The functionals agree on the sign at 300 °C, where they differ by up to 0.90 eV, or 45% of its mean size."}}, "decomposition_in_the_gas": {"method": "Single points in Gaussian bases in our DFT code, on PBE0-D3(BJ) structures, for the single steps that a search with the learned potential OrbMol-v2 found likeliest. Saddles have transition-state theory's rates, and bonds that break without one a ceiling, from rejoining at every collision. The rates are for 10 Pa of the vapour in 100 Pa of N2, and are forward ones alone, so less is lost where the products rejoin. Surfaces, chains and routes of several steps aren't counted, and can be far faster. Against 5 measured rates of silanes' and aluminium alkyls' eliminations at high pressure, the rates were off by a mean factor of 18.1 in ωB97M-V, 19.8 in PBE0-D3(BJ) and 86.0 in r²SCAN-D4. As free-energy barriers, in ωB97M-V, 8 differences between them of over 0.2 eV (0.68 on average) were 29% off, and 100% had the right sign. So ωB97M-V missed our pass mark (tenfold, with differences under 50% off and 85% right in sign). No transition metal's rate was checked, nor the slowing at low pressure. These rates aren't in the simulation.", "Mo(CO)6": {"fastest_at_400_°C": "Mo(CO)6 → Mo(CO)5 + CO", "log10 of a ceiling on the calculated channels' forward rate per second at 200, 300 and 400 °C": {"ωB97M-V": [1.6, 4.4, 5.6], "PBE0-D3(BJ)": [0.0, 3.2, 5.1], "r²SCAN-D4": [0.0, 3.2, 5.1], "ωB97M(2)": [0.3, 3.5, 5.2], "CCSD(T)": [1.2, 4.1, 5.5]}}, "CH3OH": {"fastest_at_400_°C": "CH3OH → CH3 + OH", "log10 of a ceiling on the calculated channels' forward rate per second at 200, 300 and 400 °C": {"ωB97M-V": [-27.2, -20.1, -15.0], "PBE0-D3(BJ)": [-26.3, -19.3, -14.4], "r²SCAN-D4": [-24.5, -17.9, -13.2], "ωB97M(2)": [-27.5, -20.3, -15.2], "CCSD(T)": [-26.8, -19.7, -14.8]}}}}, "simulated_growth": {"about": "Simulated every 25 °C. Growth is the metal's atoms a nm² in the last cycle, and counts from 0.15. It's unlimited, as in chemical vapour deposition, if it's over 30 or if a dose of the precursor by itself still deposits over a quarter as much after 200 to 1,900 s of it, on the shared steps, which lack any traps or routes that this cycle's add. That deposit may then still be changing, by tenfold or more. What one reactant deposits otherwise is named at about that share, and etching is a net loss of the metal. Such rates assume an endless supply of gas. Self-limited growth needn't be saturated, since the cycle may clear the residues that stop a reactant by itself. A window is where growth is self-limited, the metal's share of the deposit is within 9 at.% of the film's, the precursor doesn't go on depositing with its residues, and no foreign solid is named. One is named only if it's favoured at the end of every dose (in unlimited growth, of the precursor's), among the elements and the incomplete set of compounds, nearly all binary, that were calculated. The face also has to hold over one atom a nm² of each of its foreign elements, even if only in whole ligands, so a solid may be favoured within a window too. Of several, the one that gains most for each of its atoms is named, though another may be more stable. All four functionals put every checked deposition from a halide, a carbonyl or RuO4 too far uphill, by about half of its enthalpy's mean size, so a lack of growth, or etching, may be false even where they agree.", "doubt": "The precursor's carbon has no sink in the model's main runs, so any that stays shuts the face, and limits the growth by assumption. A lack of deposition by the precursor alone, or a window's upper end, is therefore no sign that it's stable. In the other limit, if its carbon can also become graphite with no barrier, which may be too easy, the precursor alone first goes on depositing at 125 °C in rev-vdW-DF2. Only bare C atoms and chains become graphite, so any other fragments can jam the face, and delay that by over 100 K. Near or below the simulated amounts of C* and O*, DFT's layers rebuild the face or react, so their saturation is unsure, and a real face may go on reacting.", "rev-vdW-DF2": {"°C": [100, 150, 200, 250, 300, 350, 400], "Mo in a cycle": [0.029, 0.4, 10, 130, 930, 650, 520], "Mo from the precursor alone, with no sink for its carbon": [0.036, 1.8, 47, 840, 240, 1100, 2200], "the same if its residues can form solids": [0.04, 1.9, 55, 1000, 10000, 270, 140], "Mo from the precursor alone, if its residues can form solids, and its carbon graphite, with no barrier": [0.04, 1.9, 55, 1000, 10000, 270, 140], "still_changing_in_the_last_cycle": "150, 200 to 250, 300 to 400 and 500 to 650 °C", "C left in broken ligands by its first dose": [0, 0.16, 3.0, 4.6, 4.6, 4.5, 7.1], "at_100_°C_where_the_cycles_give_no_growth": {"left_on_each_nm2": {"H*": 11, "O*": 6.2, "C*": 6.1, "Mo(CO)4*": 1.2}, "most_limiting_step": "CO* → CO(g), in the dose and purge of Mo(CO)6. Its barrier on the bare face is 1.97 eV. Made ten times faster both ways, it raises the growth a few cycles later from 0.029 to 0.14, the most of 11 tried that pile up no residue. Over the last 20 of 200 more cycles the mean growth is 0.12 with that haste, and 0.027 without."}}, "r²SCAN+rVV10": {"°C": [100, 150, 200, 250, 300, 350, 400], "Mo in a cycle": [0, 0.12, 0.52, 8.6, 100, 760, 720], "Mo from the precursor alone, with no sink for its carbon": [0, 0.18, 5.0, 79, 850, 210, 1100], "the same if its residues can form solids": [0, 0.18, 5.0, 94, 1300, 9800, 1600], "Mo from the precursor alone, if its residues can form solids, and its carbon graphite, with no barrier": [0, 0.18, 5.0, 94, 1300, 9800, 1600], "still_changing_in_the_last_cycle": "175, 225 to 250, 350 to 500 and 600 to 650 °C", "C left in broken ligands by its first dose": [0, 0.096, 0.3, 2.7, 4.6, 4.5, 4.4], "at_150_°C_where_the_cycles_give_no_growth": {"left_on_each_nm2": {"H*": 14, "O*": 8.4, "C*": 6.4, "C2*": 1.0}, "most_limiting_step": "CO* → CO(g), in the dose and purge of Mo(CO)6. Its barrier on the bare face is 2.17 eV. Made ten times faster both ways, it raises the growth a few cycles later from 0.12 to 0.49, the most of 8 tried that pile up no residue. Over the last 20 of 200 more cycles the mean growth is 0.48 with that haste, and 0.11 without."}}, "optB88-vdW": {"°C": [100, 150, 200, 250, 300, 350, 400], "Mo in a cycle": [0.14, 3.3, 92, 380, 830, 790, 800], "Mo from the precursor alone, with no sink for its carbon": [0.1, 6.4, 170, 2700, 240, 1300, 2600], "Mo from the precursor alone, if its residues can form solids, and its carbon graphite, with no barrier": [0.1, 6.8, 180, 3000, 100, 32, 11], "still_changing_in_the_last_cycle": "200 to 400 and 500 to 575 °C", "earlier_cycles_that_did_grow_where_the_last_doesn't,_if_ten_or_more": {"100 °C": 27}, "C left in broken ligands by its first dose": [0, 0.42, 4.6, 4.6, 4.5, 7.0, 7.1], "at_100_°C_where_the_cycles_give_no_growth": {"left_on_each_nm2": {"H*": 7.7, "O*": 7.7, "C*": 6.1, "Mo(CO)4*": 0.95}, "most_limiting_step": "CO* → CO(g), in the dose and purge of Mo(CO)6. Its barrier on the bare face is 1.91 eV. Made ten times faster both ways, it raises the growth a few cycles later from 0.14 to 0.59, the most of 10 tried that pile up no residue. Over the last 20 of 200 more cycles the mean growth is 0.59 with that haste, and 0.14 without."}}, "RPBE": {"°C": [100, 150, 200, 250, 300, 350, 400], "Mo in a cycle": [86, 1900, 12000, 4200, 1400, 560, 260], "Mo from the precursor alone, with no sink for its carbon": [84, 1900, 130, 87, 83, 51, 91], "Mo from the precursor alone, if its residues can form solids, and its carbon graphite, with no barrier": [88, 1900, 140, 45, 22, 12, 7.6], "still_changing_in_the_last_cycle": "225 to 250 and 575 to 600 °C", "C left in broken ligands by its first dose": [0.14, 2.7, 2.3, 3.9, 3.9, 3.6, 3.5]}, "rev-vdW-DF2, if every adsorbate crowds every other": {"50 to 100 °C": "no growth of Mo, with solid MoC favoured", "125 to 250 °C": "unlimited growth, with solid C favoured", "275 to 300 °C": "unlimited growth, with solid C favoured; the precursor by itself deposits more if its residues can form Mo2C", "325 to 650 °C": "unlimited growth, with solid C favoured"}}, "one_simulated_cycle": {"about": "Cycle 100 of rev-vdW-DF2's simulation at 125 °C, on each nm². Only the largest amounts are given.", "doses": [{"dose": "Mo(CO)6", "gases_given_off_less_taken_up": {"CO(g)": 1.3, "Mo(CO)6(g)": -0.24, "H2(g)": 0.18}, "left_after_its_purge": {"O*": 8.5, "H*": 8.0, "C*": 3.4, "C2*": 2.5, "Mo(CO)4*": 0.84}}, {"dose": "CH3OH", "gases_given_off_less_taken_up": {"CO(g)": 0.43, "H2(g)": 0.41, "CH3OH(g)": -0.29}, "left_after_its_purge": {"O*": 8.5, "H*": 8.3, "C*": 3.4, "C2*": 2.5, "Mo(CO)4*": 0.81}}]}, "simulated_window_up_to_400_°C": {"rev-vdW-DF2": "none", "r²SCAN+rVV10": "none", "optB88-vdW": "none", "RPBE": "none", "agreement": "No functional has one.", "rev-vdW-DF2, if every adsorbate crowds every other": "none"}}